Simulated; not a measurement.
{"formula": "FePd4In", "space_group": "C2/m", "property": "Bader charges", "method": {"name": "r²SCAN, with Bader's analysis of the density", "program": "our DFT code", "known_error": "In our tests on over 100 crystals, our DFT code's and VASP's mean charges of an element differed by 0.01 e in the median, and by about 0.3 e at most, in perchlorates, where our DFT code's match a calculation with all the electrons."}, "notes": ["A Bader charge is not an oxidation state: in a salt it's usually smaller, and in an alloy it also counts how the atoms share the space.", "Our own script averages the atoms' charges, and gives any maximum of the density on a bond between two like atoms of a non-metal or metalloid to those atoms.", "Electrons between the atoms, as in an electride, count as an atom's unless the density has a maximum there.", "The remaining notes are on the crystal's structure and ground state.", "r²SCAN puts the magnetic metals Cr, Fe and Co too low in energy beside many of their compounds, so one that has been made can seem unstable, most of all where that element is among its competing phases.", "r²SCAN can give a metal moments that are too large, or that the real one lacks, and can choose the wrong order."], "structure": {"cell": {"a": 4.711, "b": 8.596, "c": 4.686, "beta": 104.01}, "sites": [["Fe", "2a", 0, 0, 0], ["Pd", "4g", 0, 0.3352, 0], ["Pd", "4h", 0, 0.1603, 0.5], ["In", "2d", 0, 0.5, 0.5]], "relaxed_in": "r²SCAN", "starting_structure": "a calculated one from the Alexandria database"}, "values": {"mean_charges_e": {"Fe": 0.73, "Pd": -0.37, "In": 0.75}, "mean_basin_volumes_Å3": {"Fe": 11.5, "Pd": 16.5, "In": 14.4}}, "ground_state": {"method": "r²SCAN", "program": "our DFT code", "energy_above_hull_meV_per_atom": 75, "magnetic_order": "ferromagnetic"}, "run_times": {"this_property": ["Our DFT code, r²SCAN single point with Bader charges (6 atoms, 972 k-points, spin-polarised): 47 s on 16 vCPUs (AMD EPYC)."]}}